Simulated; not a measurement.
{"formula": "DyAu2Si2", "space_group": "I4/mmm", "property": "Bader charges", "method": {"name": "r²SCAN, with Bader's analysis of the density", "program": "our DFT code", "known_error": "In our tests on ten compounds of lanthanides with 4f in the core, our DFT code's charge on the lanthanide was 0.03 to 0.08 e higher than VASP's, and no other element's differed by more."}, "notes": ["A Bader charge is not an oxidation state: in a salt it's usually smaller, and in an alloy it also counts how the atoms share the space.", "Our own script averages the atoms' charges, and gives any maximum of the density on a bond between two like atoms of a non-metal or metalloid to those atoms.", "Electrons between the atoms, as in an electride, count as an atom's unless the density has a maximum there.", "The values leave out spin–orbit coupling.", "The remaining notes are on the crystal's structure and ground state.", "Dy is calculated as trivalent, with its 4f electrons held in the core, so their moment and levels are left out. Its PAW file is pslibrary's, regenerated with an added f projector that was set by agreement with VASP.", "The ground state's values with spin–orbit coupling are our DFT code's without it, plus the changes that VASP finds in r²SCAN, since our DFT code can't add it with our PAW files that hold 4f electrons in the core."], "structure": {"cell": {"a": 4.24, "c": 10.166}, "sites": [["Dy", "2a", 0, 0, 0], ["Au", "4d", 0, 0.5, 0.25], ["Si", "4e", 0, 0, 0.3876]], "relaxed_in": "r²SCAN", "starting_structure": "a measured one from the Crystallography Open Database"}, "values": {"mean_charges_e": {"Dy": 1.69, "Au": -0.95, "Si": 0.1}, "mean_basin_volumes_Å3": {"Dy": 16.9, "Au": 21.6, "Si": 15.6}}, "ground_state": {"method": "r²SCAN", "program": "our DFT code", "energy_above_hull_meV_per_atom": 7, "magnetic_order_without_4f_moments": "none"}, "run_times": {"this_property": ["Our DFT code, r²SCAN single point with Bader charges (5 atoms, 972 k-points): 16 s on 4 vCPUs (AMD EPYC)."]}}